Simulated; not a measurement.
{"title": "Dissociative adsorption, on bare Au(111): NH₃ dissociates at a bond to H", "sort": "dissociative adsorption", "process": "Steps of this sort occur in chemical vapour and atomic layer deposition. These molecules and this surface are one of many combinations that were calculated for comparison, and need not be a working process.", "equation": "NH₃ → NH₂* + H*", "notation": "A star marks what is bound to the surface.", "surface": "bare Au(111)", "molecules": ["NH₃, ammonia"], "series": [{"series": "on several surfaces: NH₃ dissociates at a bond to H", "what_changes": "the surface", "here": "bare Au(111)"}, {"series": "on bare Au(111): HY dissociates at a bond to H", "what_changes": "the molecule HY", "here": "NH₃"}], "method": {"slab": "The slab was cut from the bulk crystal, with 4 atomic layers. The lowest 2 are held at the bulk's places. The cell has r²SCAN+rVV10's own lattice constants. The slab lacks the real face's herringbone reconstruction. For this record DFT relaxed all but the 32 held atoms of the slab's 64 (Au₆₄), in a periodic cell of 11.60 by 11.60 Å at 120° (1.16 nm²) that is 22.5 Å high.", "dft": "Plane-wave PAW DFT in our DFT code, with a cutoff of 510 eV (around which the plane waves fade out), a 4×4 mesh of k-points shifted from Γ by 0.5 and 0.5 of a step, Gaussian smearing of 0.2 eV and a dipole correction. Each gas is one molecule in a box, at the same cutoff. Structures were converged on r²SCAN+rVV10's own forces, to 0.03 eV/Å unless a doubt says otherwise, by our optimiser, in which a learned potential only chooses the next point. Each energy is then a single point with a search for lower electronic states, magnetic ones included. The values in rev-vdW-DF2 and RPBE are such single points on r²SCAN+rVV10's structures, and not those methods' own minima or saddles. RPBE has no dispersion term, so can put a state that dispersion binds, as it does a large adsorbed molecule, far too high.", "search": "Paths were searched with the potential PET-MAD (PET-MAD-S 1.6, learned from r²SCAN without spin), with D3(BJ) added. From 2 choices of reacting atoms it relaxed 198 poses with the bonds half made, tried to climb from 10 of them to saddles, and drove the bonds from 20 other starts, and found 14 paths, repeats included. The choices were of these sorts: over one Au atom; with the molecule's H brought to an Au atom bonded to nine Au, and its N to an Au atom bonded to nine Au. A second learned potential made 130 further searches for saddles and relaxed 200 poses of the adsorbed gas. 4 of the lowest paths were then tried in DFT. The record gives one that runs downhill from the gas if there is one, and otherwise the lowest, preferring those without side reactions. Each saddle has a negative curvature in DFT, and was followed down on both sides. A lower path, or another reaction altogether, may exist. Any barrier between the gas and the path's start wasn't searched for in DFT.", "zero_point_terms": "They are harmonic, from the vibrations of 5 atoms at and around the reacting bonds, with all the others held. Each is for r²SCAN+rVV10's own states, and needn't suit a method whose value is between others.", "warnings": "The optimiser's points go through the program's interface for dynamics, which can warn of a trajectory's energy whenever the search jumps to an unrelated structure. A real change of electronic state at a given structure shows against its single point, and is then listed as a doubt."}, "known_errors": ["This sort of step missed our check against measurements. Against 10 barriers from the gas to the dissociation of H₂, CH₄ and NH₃ on elemental metals, derived from experiments, r²SCAN+rVV10 was off by 0.34 eV on average (55% of their mean size), and too low in 9. Of 24 differences over 0.3 eV between those cases, r²SCAN+rVV10 had the right sign in 24, and was off by 0.26 eV (35%) on average. Most of the references are for a rigid face, where ours relaxes. That of H₂ on Ru is on the way in from the gas, where ours is a later saddle. No precursor was checked.", "In 97 random steps of this kind, searched with one potential, a second search with twice the tries found a path more than 0.1 eV lower, or one with no barrier, in 16, where barriers averaged 0.9 eV. Three slower ones hadn't ended, and neither search can find a mechanism that wasn't among its routes.", "On our structures, mostly of non-metals, VASP's single points repeated 133 of r²SCAN+rVV10's barriers to 0.008 eV on average (1% of their mean size), and 159 reaction energies to 0.012 eV (1%). A finer k-mesh moved such values by under 0.01 eV on average (under 1%), and by 0.17 eV at most.", "Energies are electronic ones, extrapolated to no smearing, with no zero-point, thermal or entropy terms and no spin–orbit coupling. They hold for this slab and coverage, and the slab's size wasn't varied for this case."], "reacting_bonds": {"site_and_mechanism": "over one Au atom (as the search began, since a pair that it drew together doesn't meet on the path)", "bonds_to_break": ["H66–N65"], "pairs_that_the_search_drew_together": ["H66–Au64", "N65–Au64"]}, "outcome": "One saddle was found on the path.", "values": [{"quantity": "barrier", "definition": "The energy of the saddle less that of the path's start.", "eV": {"r²SCAN+rVV10": 2.17, "rev-vdW-DF2": 2.13, "RPBE": 2.27}, "agreement": "The slab's 2 methods with dispersion span 0.04 eV, or 2% of r²SCAN+rVV10's value.", "zero_point_term_to_add_eV": {"r²SCAN+rVV10": -0.25}}, {"quantity": "saddle's energy from the gas", "definition": "The energy of the saddle less that of the reactants apart. It's negative where the saddle lies below the gas's level.", "eV": {"r²SCAN+rVV10": 1.5, "rev-vdW-DF2": 1.56, "RPBE": 2.19}, "agreement": "The slab's 2 methods with dispersion agree on the sign, and span 0.06 eV, or 4% of r²SCAN+rVV10's value. RPBE, without dispersion, has the same sign as r²SCAN+rVV10.", "zero_point_term_to_add_eV": {"r²SCAN+rVV10": -0.16}}, {"quantity": "reverse barrier", "definition": "The energy of the saddle less that of the path's end.", "eV": {"r²SCAN+rVV10": 0.23, "rev-vdW-DF2": 0.2, "RPBE": 0.3}, "agreement": "The slab's 2 methods with dispersion span 0.03 eV, or 13% of r²SCAN+rVV10's value.", "zero_point_term_to_add_eV": {"r²SCAN+rVV10": -0.02}}, {"quantity": "adsorption energy", "definition": "The energy of the path's start less that of the reactants apart. It's negative where the gas binds, before it reacts. Only places near the reacting sites were searched.", "eV": {"r²SCAN+rVV10": -0.67, "rev-vdW-DF2": -0.57, "RPBE": -0.08}, "agreement": "The slab's 2 methods with dispersion agree on the sign, and span 0.10 eV, or 15% of r²SCAN+rVV10's value. RPBE, without dispersion, has the same sign as r²SCAN+rVV10.", "zero_point_term_to_add_eV": {"r²SCAN+rVV10": 0.09}}, {"quantity": "reaction energy", "definition": "The energy of the path's end less that of the reactants apart. It's negative where the step releases energy. The product is the minimum in which this path ends, and may not be the lowest.", "eV": {"r²SCAN+rVV10": 1.27, "rev-vdW-DF2": 1.36, "RPBE": 1.89}, "agreement": "The slab's 2 methods with dispersion agree on the sign, and span 0.09 eV, or 7% of r²SCAN+rVV10's value. RPBE, without dispersion, has the same sign as r²SCAN+rVV10.", "zero_point_term_to_add_eV": {"r²SCAN+rVV10": -0.14}}, {"quantity": "reaction energy to the lowest product found", "definition": "The same equation's energy, to the lowest product of a separate search over sites and conformers, which a learned potential proposed and DFT relaxed. No path to that product was calculated. This case's series take this value. Its route or site, before it relaxed: with the molecule's H brought to an Au atom bonded to nine Au, and its N to an Au atom bonded to nine Au. In it Au63 is bonded to N65, Au64, Au59, Au47, Au52, Au46, Au58 and Au35; N65 is bonded to H68, H67, Au63 and Au62; H66 is bonded to Au61, Au64 and Au49.", "eV": {"r²SCAN+rVV10": 0.76, "rev-vdW-DF2": 0.95, "RPBE": 1.68}, "agreement": "The slab's 2 methods with dispersion agree on the sign, and span 0.19 eV, or 25% of r²SCAN+rVV10's value. RPBE, without dispersion, has the same sign as r²SCAN+rVV10."}], "rate_constants": {"about": "log₁₀ of rates in s⁻¹ over one saddle at one site, by harmonic transition-state theory. Each takes its method's energies, and r²SCAN+rVV10's quantum vibrations of the atoms that the zero-point terms cover, with those under 50 cm⁻¹ raised to that. The spread is that of the methods with dispersion. It isn't the whole error, since tunnelling, other paths, anharmonic motion and the other atoms' entropy are left out. None is given where a barrier is too low for the theory, or from a molecule that the method binds by under 3kT. They haven't been checked against measurements, and aren't rates of growth or etching.", "tables": [{"of": "From the gas over the saddle. It's for a free site and an ideal gas at 1 Torr, and holds while adsorbed molecules mostly desorb again. None is given where they would mostly fill the site.", "rates": [{"celsius": 100, "log10_per_second": {"r²SCAN+rVV10": -15.6, "rev-vdW-DF2": -16.4, "RPBE": -24.9}, "spread_in_decades": 0.8}, {"celsius": 200, "log10_per_second": {"r²SCAN+rVV10": -11.7, "rev-vdW-DF2": -12.4, "RPBE": -19.1}, "spread_in_decades": 0.7}, {"celsius": 300, "log10_per_second": {"r²SCAN+rVV10": -9.2, "rev-vdW-DF2": -9.7, "RPBE": -15.2}, "spread_in_decades": 0.5}, {"celsius": 400, "log10_per_second": {"r²SCAN+rVV10": -7.4, "rev-vdW-DF2": -7.8, "RPBE": -12.5}, "spread_in_decades": 0.4}]}, {"of": "From the path's start over the saddle. The molecule can desorb instead, so this doesn't rank gases by how readily they react.", "rates": [{"celsius": 100, "log10_per_second": {"r²SCAN+rVV10": -14.2, "rev-vdW-DF2": -13.7, "RPBE": null}, "spread_in_decades": 0.5}, {"celsius": 200, "log10_per_second": {"r²SCAN+rVV10": -8.7, "rev-vdW-DF2": -8.3, "RPBE": null}, "spread_in_decades": 0.4}, {"celsius": 300, "log10_per_second": {"r²SCAN+rVV10": -5.1, "rev-vdW-DF2": -4.7, "RPBE": null}, "spread_in_decades": 0.4}, {"celsius": 400, "log10_per_second": {"r²SCAN+rVV10": -2.5, "rev-vdW-DF2": -2.2, "RPBE": null}, "spread_in_decades": 0.3}]}, {"of": "Backwards from the path's end over the saddle.", "rates": [{"celsius": 100, "log10_per_second": {"r²SCAN+rVV10": 9.2, "rev-vdW-DF2": 9.6, "RPBE": 8.3}, "spread_in_decades": 0.4}, {"celsius": 200, "log10_per_second": {"r²SCAN+rVV10": 9.9, "rev-vdW-DF2": 10.2, "RPBE": 9.1}, "spread_in_decades": 0.3}, {"celsius": 300, "log10_per_second": {"r²SCAN+rVV10": 10.3, "rev-vdW-DF2": 10.5, "RPBE": 9.7}, "spread_in_decades": 0.2}, {"celsius": 400, "log10_per_second": {"r²SCAN+rVV10": 10.6, "rev-vdW-DF2": 10.8, "RPBE": 10.1}, "spread_in_decades": 0.2}]}]}, "states": {"about": "All of these are r²SCAN+rVV10's, unless a key names another method. An atom's number is its place in the cell, and a bonded neighbour is any atom within about 1.3 times the sum of the covalent radii, which at a saddle can be a mere contact. Energies count from the surface before the step, with any arriving gas far away. An imaginary wavenumber is from DFT's curvature along a direction that the optimiser's model gave, so its size is a lower limit. Stiff vibrations are the harmonic ones above 1300 cm⁻¹, of the atoms around the reacting bonds alone. Where a molecule has no bound empty level, its LUMO is a state of its box. A d band's centre is taken from 10 eV below the Fermi level to 5 eV above. The dipole is the whole cell's, and is positive where its positive end is on top.", "in_order": [{"state": "the surface before the step", "is": "a minimum", "bonded_neighbours_Å": {"Au64": "9 Au at 2.90 to 2.92"}, "bader_charges_e": {"Au64": -0.03}, "work_function_eV": 5.26, "d_band_centres_from_the_fermi_level_eV": {"Au64": -3.67}, "dipole_e_Å": -0.01}, {"state": "the arriving gas", "is": "a molecule of NH₃", "lengths_Å": {"H66–N65": 1.01}, "stiff_vibrations_per_cm": [1669, 1671, 3472, 3592, 3593], "bonded_neighbours_Å": {"N65": "H67 1.01, H66 1.01, H68 1.01", "H66": "N65 1.01"}, "bader_charges_e": {"N65": -1.05, "H66": 0.35}, "homo_lumo_gap_eV": {"r²SCAN+rVV10": 6.23}}, {"state": "the path's start", "is": "a minimum", "energy_eV": -0.67, "lengths_Å": {"H66–N65": 1.01, "H66–Au64": 2.83, "N65–Au64": 2.33}, "stiff_vibrations_per_cm": [1636, 1638, 3452, 3587, 3589], "bonded_neighbours_Å": {"Au64": "N65 2.33, 9 Au at 2.90 to 2.94", "N65": "H68 1.01, H67 1.01, H66 1.01, Au64 2.33", "H66": "N65 1.01"}, "bader_charges_e": {"Au64": 0.11, "N65": -1.04, "H66": 0.41, "sum over the atoms from the gas": 0.17}, "work_function_eV": 4.42, "dipole_e_Å": 0.54}, {"state": "the saddle", "is": "a saddle", "energy_eV": 1.5, "lengths_Å": {"H66–N65": 1.97, "H66–Au64": 2.74, "N65–Au64": 2.09}, "imaginary_wavenumber_per_cm": 473, "stiff_vibrations_per_cm": [1496, 3429, 3543], "bonded_neighbours_Å": {"Au64": "N65 2.09, Au36 2.77, Au52 2.78, Au49 2.79, Au63 2.94, Au61 2.94, Au47 3.01, Au48 3.02", "N65": "H68 1.02, H67 1.02, Au64 2.09", "H66": "Au60 1.81, Au59 1.81"}, "bader_charges_e": {"Au64": 0.18, "N65": -0.99, "H66": 0.07, "sum over the atoms from the gas": -0.2}, "work_function_eV": 5.02, "dipole_e_Å": 0.15, "other_bonds_since_the_reactants": "Au59–H66 and Au60–H66 formed"}, {"state": "the path's end", "is": "a minimum", "energy_eV": 1.27, "lengths_Å": {"H66–N65": 3.69, "H66–Au64": 3.47, "N65–Au64": 2.07}, "stiff_vibrations_per_cm": [1521, 3414, 3512], "bonded_neighbours_Å": {"Au64": "N65 2.07, 9 Au at 2.88 to 3.01", "N65": "H68 1.02, H67 1.02, Au64 2.07", "H66": "Au59 1.87, Au60 1.89, Au55 1.90"}, "bader_charges_e": {"Au64": 0.18, "N65": -0.95, "H66": -0.06, "sum over the atoms from the gas": -0.31}, "work_function_eV": 5.22, "dipole_e_Å": 0.03, "other_bonds_since_the_reactants": "Au55–H66, Au59–H66 and Au60–H66 formed"}]}, "structures": {"about": "Positions in Å of the reacting groups and the atoms that hold them, with the vacuum along +z. The slab is periodic in its plane, so two bonded atoms may be printed a cell apart. The minima and saddles are r²SCAN+rVV10's.", "the path's start": "Au55 -5.82 1.68 13.12; Au59 -2.93 1.65 13.09; Au60 -4.40 4.19 13.09; Au64 -1.46 4.20 13.12; N65 -1.47 4.18 15.44; H66 -2.30 3.71 15.78; H67 -0.65 3.69 15.79; H68 -1.46 5.13 15.79", "the saddle": "Au55 -5.87 1.64 13.10; Au59 -2.99 1.64 13.15; Au60 -4.44 4.14 13.15; Au64 -1.20 4.33 13.17; N65 -1.90 3.93 15.10; H66 -3.41 3.07 14.18; H67 -1.26 3.35 15.63; H68 -2.08 4.78 15.63", "the path's end": "Au55 -5.85 1.66 13.18; Au59 -2.89 1.62 13.17; Au60 -4.42 4.24 13.16; Au64 -1.40 4.23 13.20; N65 -1.34 4.25 15.27; H66 -4.33 2.52 13.94; H67 -0.48 3.80 15.56; H68 -1.27 5.21 15.58"}, "run_times": ["search for the step's paths with the learned potential PET-MAD and D3(BJ) (68 atoms): 3,115 s on 16 vCPUs (AMD EPYC).", "first guesses at the step's saddles with the learned potential PET-MAD and D3(BJ) (68 atoms): 154 s on 16 vCPUs (AMD EPYC).", "searches for saddles and their ends with a learned potential, and not DFT, 3 runs (68 atoms): 5 to 813 s each on one shared H100.", "turning groups about their bonds, with no energies: 2 s on 4 vCPUs (Intel Xeon).", "relaxations with a learned potential, and not DFT, 2 runs (68 atoms): 17 to 48 s each on one shared H100.", "checks of the proposed structures with the learned potential PET-MAD and D3(BJ), 2 runs (68 atoms): 19 to 88 s each on 8 vCPUs (Intel Xeon).", "r²SCAN+rVV10 relaxation in our DFT code, with the learned potential PET-MAD choosing the steps, 7 runs (64 to 68 atoms): 173 to 1,545 s each on 16 vCPUs (AMD EPYC, Intel Xeon).", "r²SCAN+rVV10 single point in our DFT code, with a search for lower electronic states, 10 runs (64 to 68 atoms): 602 to 1,363 s each on 16 vCPUs (AMD EPYC, AMD EPYC 9755, Intel Xeon, Intel Xeon 6975P-C).", "r²SCAN+rVV10 relaxation of a molecule in our DFT code, with the learned potential PET-MAD choosing the steps (4 atoms): 14 s on 8 vCPUs (AMD EPYC).", "r²SCAN+rVV10 single point of a molecule in our DFT code, with a search for lower electronic states (4 atoms): 14 s on 8 vCPUs (AMD EPYC).", "r²SCAN+rVV10 search for saddles and their ends in our DFT code, with the learned potential PET-MAD choosing the steps (68 atoms): 4,420 s on 16 vCPUs (Intel Xeon).", "search for the lowest product with the learned potential PET-MAD and D3(BJ) (68 atoms): 264 s on 16 vCPUs (Intel Xeon).", "rev-vdW-DF2 single point in our DFT code, with a search for lower electronic states, 2 runs (64 to 68 atoms): 257 to 311 s each on 16 vCPUs (AMD EPYC).", "RPBE single point in our DFT code, with a search for lower electronic states, 2 runs (64 to 68 atoms): 267 to 859 s each on 16 vCPUs (AMD EPYC, Intel Xeon).", "rev-vdW-DF2 single point of a molecule in our DFT code, with a search for lower electronic states (4 atoms): 11 s on 8 vCPUs (AMD EPYC).", "RPBE single point of a molecule in our DFT code, with a search for lower electronic states (4 atoms): 7 s on 8 vCPUs (AMD EPYC).", "rev-vdW-DF2 single points on 3 structures in our DFT code, with a search for lower electronic states (68 atoms): 870 s on 16 vCPUs (AMD EPYC).", "RPBE single points on 3 structures in our DFT code, with a search for lower electronic states (68 atoms): 1,892 s on 16 vCPUs (Intel Xeon).", "r²SCAN+rVV10 force constants by finite differences in our DFT code, 4 runs (64 to 68 atoms): 516 to 3,425 s each on 16 vCPUs (AMD EPYC, Intel Xeon).", "r²SCAN+rVV10 force constants by finite differences in our DFT code (4 atoms): 47 s on 8 vCPUs (AMD EPYC)."]}